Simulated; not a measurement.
{"formula": "ScHf3", "space_group": "P6_3/mmc", "property": "optical response and colour of a metal", "method": {"name": "r²SCAN", "program": "dft", "known_error": "In our tests on 21 metals, its reflectance near 633 nm missed the measured one by 4 percentage points in the median, but by 19 to 28 in copper, TiN and AuAl₂, and in an earlier test by 38 in VN."}, "notes": ["The spectrum is that of independent particles, without local fields or spin–orbit coupling. The free electrons' damping isn't calculated, but taken as 0.1 eV. The transitions between bands are smeared by 0.1 eV, and their lifetimes, which would smooth peaks and dips, are left out.", "A reflectance is a flat surface's at normal incidence, and the colour is that of its mirror reflection in daylight. They and ε are means over polarisations. The film is free-standing and has that mean ε, and the sunlight is AM1.5G. The sphere is far smaller than the wavelength, and a value for a range is a mean over photon energy. The dip is the lowest clear local minimum from 390 to 750 nm, and its place is only rough.", "The lowest plasmon is taken as the first energy at which ε₁ rises through zero with an ε₂ under 2, or under 5 if that zero is sharp. The strongest peak of energy loss can lie far higher. Over 8 eV ε₁ often grazes zero, so the plasmon can be many eV wide, and another zero could have counted. Its energy hasn't been tested against measurement."], "values": {"unscreened_plasma_energy_of_free_electrons_eV": 3.2, "least_unscreened_plasma_energy_over_polarisations_eV": 3.08, "polarisation_of_plasmon_and_onset": "along c", "lowest_plasmon_eV": 8.43, "interband_onset_eV": null, "reflectance_percent": {"450 nm": 53, "550 nm": 56, "633 nm": 48, "650 nm": 49}, "permittivity_at_633_nm": {"ε1": 6.3, "ε2": 20}, "dip_in_reflectance": {"wavelength_nm": 650, "reflectance_percent": 48}, "interband_ε2": {"0.5 eV": 44, "0.75 eV": 33, "1 eV": 39, "1.25 eV": 29, "1.5 eV": 23, "2 eV": 21, "3 eV": 18, "5 eV": 5.6}, "colour_CIELAB": {"L*": 79, "a*": -6, "b*": 0, "C*": 6}, "sunlight_absorbed_by_an_opaque_piece_percent": 44, "daylight_through_a_10_nm_film_percent": 19, "width_of_hyperbolic_range_eV": 0.0, "absorption_of_a_small_sphere_in_water_um2_per_um3": {"400 to 700 nm": 12, "700 to 1350 nm": 5.3}, "mean_interband_ε2_from_800_to_2500_nm": 32}, "structure": {"cell": {"a": 6.435, "c": 5.048}, "sites": [["Sc", "2c", "1/3", "2/3", 0.25], ["Hf", "6h", 0.8334, 0.6668, 0.25]], "relaxed_in": "r²SCAN", "starting_structure": "a calculated one from the Materials Project"}, "ground_state": {"method": "r²SCAN", "program": "dft", "energy_above_hull_meV_per_atom": 11, "magnetic_order": "none"}, "notes_on_the_results": {"notes": ["The free electrons' plasma energy is 3.20 eV (3.1 across c and 3.4 along c). The plasmon is given for light polarised along c, where the crystal conducts best. That polarisation's ε₁ first rises through zero at 0.59 eV, but with an ε₂ of 45 that is too damped to count as a plasmon. The lowest zero that is sharp, or has little loss, is the plasmon at 8.43 eV. By axis, the lowest plasmons are: 7.48 eV (a zero at 0.78 eV is too damped) across c and none under 8 eV (a zero at 0.59 eV is too damped) along c.", "Up to 8 eV, the mean ε₂ of the transitions between bands has a local peak of 6.7 at 5.7 eV. For light polarised along c, the ε₂ of the transitions between bands is already over 1 at 0.3 eV, the lowest energy that is looked at, so no onset is given. A clear window, in which it stays under 1 just above the plasmon, is looked for only where the plasmon lies under 5 eV.", "At 633 nm, by axis, ε is 6.9 + 15i across c and 5.0 + 29i along c. Depending on the polarisation, it reflects 44% across c and 57% along c, a contrast of 13 points.", "Between 0.5 and 5 eV, a small sphere of it in water absorbs with its most prominent peak at 4.84 eV, where its cross-section for each volume is 92 μm² per μm³ and ε is −2.8 + 5.1i for the polarisation that absorbs most. The sphere's plasmon needs ε₁ near −3.5 and a small ε₂.", "From 2.06 eV to 2.60 eV, ε₁ is negative for one polarisation and positive for another, and that is the widest of several such stretches. But to count as hyperbolic it has to be larger in size than ε₂ in both, and no such range is 0.05 eV wide. Within that stretch it comes nearest at 2.27 eV, where ε is 8.3 + 24i across c and −8.0 + 24i along c."]}, "run_times": {"this_property": ["r²SCAN single point with independent-particle optics (8 atoms, 441 k-points, 183 bands, k·p interpolation between the k-points): 2.6 min on 4 vCPUs (Intel Xeon)."]}}